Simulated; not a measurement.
{"formula": "PbIF", "space_group": "P4/nmm", "property": "orbital make-up of the electronic states", "method": {"name": "r²SCAN+rVV10, with Löwdin's projections of the states", "program": "our DFT code", "known_error": "In our tests on 61 crystals, our DFT code and VASP agreed within 0.05 eV on a centre and 1 point on a share nine times in ten, but another choice of orbitals often changes a share by 10 to 60% of itself, and typically moves a centre by 0.1 eV, or by 0.3 for an early metal's d and 0.7 for a metal's p."}, "notes": ["Our DFT code projects the states on free atoms' orbitals, made orthogonal by Löwdin's method, and our own script averages over energy, so counts and shares are approximate.", "A shell's centre is the mean energy of the middle 80% of its filled states, over all its element's atoms, and its marks are the means around their 10% and 90% points. Its count includes its share of the bonds, so a formally empty shell has one too.", "What a shell has below the lowest energy that is counted, as in the 2s bands of N, O and F, is left out, so its count can be short.", "Energies are from the valence-band top, and states are counted down to −12 eV, or −17 for Pb 6s. A shell may have gaps between its marks, so its centre is a mean and needn't be a level. Weight in a distant band can pull a mark far out, and the centre too.", "The shares of the highest filled and the lowest empty state are means over any states that are degenerate with them. Those within 0.3 eV can differ, since a flatter band nearby can outweigh that state.", "The rest of the states lies in shells that aren't named, such as most elements' outer s, or in no orbital, as between the atoms.", "These states are calculated without spin–orbit coupling, which would split I 5p and Pb 6p.", "The remaining notes are on the crystal's structure and ground state.", "Without spin–orbit coupling, the gap in r²SCAN+rVV10 of a halide of Tl or Pb is typically about 10% too narrow.", "With spin–orbit coupling a gap in r²SCAN+rVV10 is usually too narrow, so it needn't be nearer the real one than the gap without."], "values": {"filled_shells": {"Pb 6s": {"electrons_per_atom": 1.9, "centre_eV": -6.56, "lower_mark_eV": -7.9, "upper_mark_eV": -1.4}, "Pb 6p": {"electrons_per_atom": 1.1, "centre_eV": -3.68, "lower_mark_eV": -9.0, "upper_mark_eV": -1.0}, "I 5p": {"electrons_per_atom": 5.3, "centre_eV": -1.28, "lower_mark_eV": -3.0, "upper_mark_eV": -0.5}, "F 2p": {"electrons_per_atom": 5.6, "centre_eV": -4.38, "lower_mark_eV": -6.2, "upper_mark_eV": -3.1}}, "shares_within_0.3_eV_of_the_valence_band_top_percent": {"I 5p": 85, "Pb 6s": 9, "Pb 6p": 3, "F 2p": 2, "the rest": 1}, "shares_within_0.3_eV_of_the_conduction_band_bottom_percent": {"Pb 6p": 84, "I 5p": 2, "Pb 6s": 1, "F 2p": 1, "the rest": 12}, "shares_of_the_highest_filled_state_percent": {"I 5p": 91, "Pb 6s": 8, "the rest": 1}, "shares_of_the_lowest_empty_state_percent": {"Pb 6p": 86, "Pb 6s": 1, "the rest": 13}}, "structure": {"origin_choice": 2, "cell": {"a": 4.21, "c": 8.906}, "sites": [["Pb", "2c", 0.25, 0.25, 0.1607], ["I", "2c", 0.25, 0.25, 0.6654], ["F", "2a", 0.75, 0.25, 0]], "relaxed_in": "r²SCAN+rVV10", "starting_structure": "a measured one from the Crystallography Open Database"}, "ground_state": {"method": "r²SCAN+rVV10", "program": "our DFT code", "energy_above_hull_meV_per_atom": 0, "magnetic_order": "none"}, "run_times": {"this_property": ["Our DFT code, r²SCAN+rVV10 single point with density of states (6 atoms, 108 k-points, 1,183-point k-mesh for the density of states): 8 s on 16 vCPUs (AMD EPYC)."]}}